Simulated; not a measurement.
{"formula": "BiSb3Te6", "space_group": "R-3m", "property": "point defect", "of": {"defect": "Pb on Bi's site"}, "method": {"name": "HSE06 supercell at one k-point, with the atoms held where r²SCAN+rVV10 left them after a search in PBEsol, and corrected for its size", "program": "VASP 6.6.1, with our DFT code for the band gap and the permittivities, and pydefect 0.10.1 for the correction", "known_error": "Only two deep acceptors' levels were checked, which were 0.06 and 0.13 eV deeper than measured."}, "notes": ["Spin–orbit coupling is left out, and could move a level in the 6p shell of Pb by half an eV or more, though hardly one in its 6s shell.", "Only the nearest neighbours are listed, so longer bonds may be left out.", "A shallow level's depth isn't the hybrid's own, since the model takes its mass and permittivity from the study in r²SCAN.", "The remaining notes are on the crystal's structure and ground state.", "The ground state's band edges weren't searched for again with spin–orbit coupling, so its gap with that may be too wide. The ground state's two gaps alone don't show whether spin–orbit coupling has inverted the bands.", "Without spin–orbit coupling, the gap in r²SCAN+rVV10 of a compound of Pb, Bi or Po can be far wider than the real one, as it is in PbTe and Bi₂Te₃.", "With spin–orbit coupling a gap in r²SCAN+rVV10 is usually too narrow, unless the bands are inverted, so it needn't be nearer the real one than the gap without."], "caution": "Some of these results are doubtful; see the notes after them.", "structure": {"cell": {"a": 8.628, "c": 31.106}, "sites": [["Bi", "6c", 0, 0, 0.3984], ["Sb", "18h", 0.1659, 0.8341, 0.9363], ["Te", "3a", 0, 0, 0], ["Te", "6c", 0, 0, 0.2162], ["Te", "9e", 0.5, 0, 0], ["Te", "18h", 0.1621, 0.8379, 0.1192]], "relaxed_in": "r²SCAN+rVV10", "starting_structure": "an ordered model of a disordered alloy, made by putting other elements into a structure from the Materials Project or the Crystallography Open Database and relaxing it with the learned potential PET-OMat"}, "values": {"host_band_gap_eV": 0.52, "stable_charges": [0, -1], "transition_levels": [{"charges": "0/-1", "above_valence_band_eV": 0.0, "below_conduction_band_eV": 0.52, "kind": "shallow acceptor"}]}, "ground_state": {"method": "r²SCAN+rVV10", "program": "our DFT code", "energy_above_hull_meV_per_atom": 0, "magnetic_order": "none"}, "notes_on_the_results": {"notes": ["Charges from +1 to −1 were calculated, in a supercell of 60 atoms whose images lie 11.5 Å apart. There, at one mean-value k-point, away from Γ, VASP relaxed six defect structures with PBEsol, and then, with r²SCAN+rVV10, the best at each charge that the defect held. A relaxation stops, often at its first step in the second functional, once it is predicted to gain under 4 meV more in the first or 8 meV in the second, and that gain is counted. One that runs out of steps may have up to 50 meV left. The size correction (after Kumagai and Oba) uses a static permittivity of 26 to 154 by axis, from our DFT code's perturbation theory with r²SCAN. That functional gives this crystal a direct gap of only 0.39 eV, so the permittivity is a rough one, from a coarse k-mesh that avoids the points of high symmetry.", "VASP then ran HSE06 on two of the defect's structures and on the perfect cell, with the atoms held. Those are the states that were stable in r²SCAN or might become so, and the hybrid hasn't tested any other charge. The valence-band top is the perfect cell's highest level, moved by r²SCAN's step from its k-point to the true top, and the gap of 0.5 eV is HSE06's by our DFT code. These values leave out spin–orbit coupling, which narrows the ground state's gap by 0.20 eV.", "As the Fermi level rises through the gap, the defect's charge goes from 0 to −1. (0/−1) is shallow: no deeper state of its hole was found, and a hydrogen-like model with a calculated band mass of 0.16 free-electron masses binds it by under 0.01 eV. No positive state was found to be stable in the gap.", "Counting from the valence-band top, the study from r²SCAN+rVV10's energies, in the same gap, has (0/−1) shallow, under 0.01 eV from the valence-band top by a hydrogen-like model.", "At a charge of −1, it has 6 Te at 3.11 to 3.27 Å, where Bi had 6 Te at 3.06 to 3.21 Å."]}, "run_times": {"this_property": ["Our DFT code, r²SCAN single point (20 atoms, 16 k-points): 11 s on 4 vCPUs (AMD EPYC).", "Our DFT code, r²SCAN single point (20 atoms, 108 k-points): 8 s on 16 vCPUs (AMD EPYC).", "Our DFT code, r²SCAN single point with band energies, 3 runs (20 atoms, 49 k-points): from 10 s (bands at 14 k-points) to 16 s (bands at 39 k-points) on 16 vCPUs (AMD EPYC), summing to 37 s.", "Our DFT code, r²SCAN single point with band energies (20 atoms, 36 k-points, bands at 4 k-points): 14 s on 4 vCPUs (AMD EPYC).", "Our DFT code, HSE06 single point with band energies (20 atoms, 25 k-points, bands at 5 k-points): 3.6 min on 32 vCPUs (AMD EPYC).", "Our DFT code, r²SCAN DFPT permittivity and Born charges with their ground state (20 atoms, 16 k-points): 5.5 min on 16 vCPUs (AMD EPYC).", "Our DFT code, r²SCAN DFPT Γ-point phonons with their ground state (20 atoms, 16 k-points): 32 min on 16 vCPUs (AMD EPYC).", "pydefect, finite-size charge corrections, 6 runs: 2 to 3 s each on 4 vCPUs, summing to 15 s.", "Its runs, timed or not, include those on the perfect crystal, and the semilocal search for the defect's structures."]}}